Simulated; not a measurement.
{"formula": "CoGa2", "space_group": "Fddd", "property": "electric field gradients and quadrupole couplings", "method": {"name": "r²SCAN", "program": "dft", "known_error": "In our tests on 74 crystals, 83 quadrupole couplings of various elements lay typically 10% from the measured ones, and within 25% four times in five, though small ones can be far off."}, "notes": ["The gradients are for atoms at rest. Vzz is the tensor's principal value of largest size. A coupling is the size of eQVzz/h, for the isotope's tabulated quadrupole moment Q (Stone, IAEA, INDC(NDS)-0833, 2021). A site's number counts its element's sites in the structure's order.", "The remaining notes are on the crystal's structure and ground state.", "r²SCAN puts the magnetic metals Cr, Fe and Co too low in energy beside many of their compounds, so one that has been made can seem unstable, most of all where that element is among its competing phases."], "caution": "Some of these results are doubtful; see the notes after them.", "structure": {"origin_choice": 2, "cell": {"a": 4.725, "b": 8.795, "c": 16.207}, "sites": [["Co", "16g", 0.125, 0.125, 0.2553], ["Ga", "16f", 0.125, 0.2767, 0.125], ["Ga", "16g", 0.125, 0.125, 0.5238]], "relaxed_in": "r²SCAN", "starting_structure": "a calculated one from the Open Quantum Materials Database"}, "values": {"sites": {"Co": {"Vzz_1e21_V_per_m2": -4.64, "asymmetry": 0.55, "isotope": "59Co", "quadrupole_coupling_size_MHz": 47.1, "highest_NQR_line_MHz": 9.77}, "Ga1": {"Vzz_1e21_V_per_m2": -11.9, "asymmetry": 0.96, "Vzz_axis": "at 24° to its shortest bond (to Co)", "isotope": "69Ga", "quadrupole_coupling_size_MHz": 49.1, "highest_NQR_line_MHz": 28.1}, "Ga2": {"Vzz_1e21_V_per_m2": 14.8, "asymmetry": 0.65, "Vzz_axis": "along c", "isotope": "69Ga", "quadrupole_coupling_size_MHz": 61.0, "highest_NQR_line_MHz": 32.6}}}, "ground_state": {"method": "r²SCAN", "program": "dft", "energy_above_hull_meV_per_atom": 63, "magnetic_order": "none"}, "notes_on_the_results": {"notes": ["By Löwdin's projections, Ga1's p orbital along the axis of Vzz holds 0.86 electrons, and the two across it 0.63 each on average; Ga2's p orbital along the axis of Vzz holds 0.53 electrons, and the two across it 0.79 each on average. These counts move charge from anions to cations, so they compare only between sites with like neighbours, and to about 0.03 electron. In our tests such counts followed large changes of a gradient, but not always those of about 10%.", "At Co, a coarser mesh of k-points may change the gradient by up to a quarter, or by 0.04 × 10²¹ V/m² where it is small.", "Where the asymmetry is near 1, Vzz's sign and axis say little.", "The remaining notes are on the crystal's structure and ground state.", "The crystal lies 63 meV per atom above another structure of this formula, one built by analogy with a form of CoZnGa, in space group P4/mmm."]}, "run_times": {"this_property": ["r²SCAN single point with electric field gradients, 2 runs (12 atoms): 15 s (540 k-points) and 19 s (1,296 k-points) on 16 vCPUs (AMD EPYC).", "r²SCAN single point (12 atoms, 540 k-points): 19 s on 16 vCPUs (AMD EPYC).", "Together these used 14 vCPU-minutes."]}}